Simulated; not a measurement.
{"material": "amorphous SiO₂/largely crystalline HfO₂ with an oxide layer of Tl, at 3.6×10¹⁴ cations/cm²", "family": "thinner and thicker dipole layers between amorphous silica and largely crystalline hafnia", "design": {"dopant": "Tl", "codopant": null, "share": 50, "cations": 4}, "added_cations_1e14_per_cm2": {"Tl": 3.63}, "method": "Learned potentials made this structure. NEP89 quenched the two films, and PET-MAD relaxed them, and then, with every mass set to 25 u, melted the middle of the stack at 5000 K, held it at 3200 K for 4.5 ps, cooled it to 1400 K in 9 ps and then to 100 K, and relaxed it. r²SCAN at 500 eV (PAW, Γ point, dipole correction) then relaxed it for up to 12 steps, towards 0.12 eV/Å. Atoms tagged 0 stayed where the potentials put them, and those tagged 2 moved as one body. The undoped stacks' and crystalline oxides' values were calculated beforehand in the DFT code, with the same PAW files. A threshold shift is the vacuum step of a blank, which is the same stack with a layer of HfO₂, less this stack's. The blank's layer has as many cations as this one. What HSE06 adds to the blank is taken from a blank with eight. No cell was tested for whether bonds still join the silica to the hafnia.", "check_against_measurements": "At this dose the method failed its check. With La, Al and Y, mean shifts from the blank were 0.165 V off, where predicting no shift gives 0.166, though the three came out in the measured order. From the stack with no layer, which wasn't the check's zero, they were 0.05 V off. The measured values were interpolated or scaled from other doses, and the other elements and quantities are unchecked at this one. No measured shift was compared for Tl.", "limits": "There is no silicon channel, gate metal or fixed charge, and the layer was put at the interface by hand. The potentials have no explicit long-range electrostatics. PET-MAD's energies favour large dipoles more than r²SCAN's do, so it probably exaggerates differences between layers. The slab's free faces can set its gap. The melt's height is fixed by an assumed volume for each oxide, which the added thickness mostly repeats.", "note": "This is one small glass. Its step scatters from glass to glass by 0.6 to 1.2 V, depending on the layer, so only the mean of many is a prediction. A state's shares are as the DFT code divides it among the atoms, and another division would give other shares.", "zero_of_the_shifts": "The blank only adds HfO₂ to HfO₂, which should shift nothing, yet its vacuum step lies 0.21 ± 0.05 V from that of the stack with no layer, for an unknown cause. So the zero of these shifts is unsure by about that much, and those from the blank were mostly more negative than the measured ones.", "threshold_shift_of_all_cells_V": {"mean": -0.675, "standard_error": 0.078, "cells": 127, "mean_from_the_stack_with_no_layer": -0.463}, "r2SCAN": {"vacuum_step_hafnia_less_silica_eV": -1.118, "slab_gap_eV": 3.303, "highest_filled_state_shares": {"O": 0.61, "Si": 0.03, "Hf": 0.03, "Tl": 0.33}, "lowest_empty_state_shares": {"O": 0.33, "Si": 0.01, "Hf": 0.12, "Tl": 0.54}, "threshold_shift_V": -0.873, "largest_force_left_eV_per_angstrom": 0.087, "dopants": {"Tl": {"effective_coordination_number": 3.97, "oxygen_bond_angstrom": 2.672, "share_of_its_oxygens_on_Si": 0.43, "share_of_its_oxygens_on_Hf": 0.57}}, "Si_O_Si_bridges": 46, "oxygens_on_one_Si": 4, "O_O_bonds": 0}, "structure_from_the_learned_potentials": {"cell_angstrom": [10.5, 10.5, 28.0], "elements": "O O O Si O Si O Si O O O Si Si O Si O Si O O Si O O O Si Si O O O Si Si O Si O Si O Si O Si O Si O O Si O Si O O O O Si O O O O O O O O O O Si O Si O Si O O O O O Si O Hf Hf O Hf O O O O O O Hf O Hf Hf O Hf O Hf O O O O O Hf Hf Hf O O Hf O Hf O O O O Hf Hf O O O Hf O O O Hf O O Hf O O O Hf O O O O O O Hf O Hf O O O Hf O O Hf O O Hf O Tl Tl Tl O Tl O", "tags": "111010011010001111101001000000111001010101100100101101010011110010001110222112122122121111221112111212121121212122121122212221212111212212121221111111", "positions_angstrom": [[2.564, 5.722, 10.1], [3.541, 1.519, 11.888], [4.638, 0.115, 10.008], [3.048, 6.274, 8.674], [5.676, 5.654, 9.813], [3.704, 4.766, 6.209], [3.866, 1.414, 7.72], [3.436, 0.068, 11.079], [2.552, 8.217, 14.39], [5.513, 8.206, 5.595], [6.336, 4.896, 12.276], [8.765, 9.824, 6.527], [5.03, 0.634, 8.536], [2.208, 0.648, 5.771], [2.11, 8.317, 12.861], [9.64, 4.205, 18.251], [5.654, 7.158, 9.224], [6.532, 9.996, 12.169], [8.423, 1.626, 10.137], [8.962, 6.721, 6.718], [4.368, 6.562, 11.88], [8.94, 5.704, 7.998], [10.147, 10.12, 5.683], [2.975, 5.799, 11.646], [7.987, 1.631, 8.514], [7.657, 6.452, 5.748], [0.04, 3.918, 9.155], [5.44, 9.821, 7.645], [5.764, 9.775, 6.038], [8.961, 4.293, 8.795], [3.248, 9.316, 12.118], [7.038, 8.599, 11.648], [0.466, 1.467, 9.007], [3.611, 1.467, 6.119], [2.461, 5.691, 5.606], [5.602, 6.23, 12.9], [8.666, 0.412, 7.717], [9.078, 1.819, 11.634], [1.766, 6.825, 7.853], [0.852, 10.423, 9.228], [6.324, 6.992, 7.792], [7.856, 4.306, 10.076], [3.614, 3.012, 11.162], [6.371, 1.542, 8.587], [6.106, 6.777, 6.186], [9.533, 0.363, 12.206], [8.414, 3.063, 7.865], [5.112, 5.533, 5.783], [2.124, 10.487, 10.187], [1.471, 6.856, 6.244], [6.449, 8.166, 10.18], [10.294, 9.522, 10.036], [4.819, 0.511, 5.443], [3.133, 4.236, 12.166], [8.879, 8.308, 7.123], [5.139, 3.293, 10.627], [3.632, 4.993, 7.83], [3.628, 3.132, 5.797], [0.653, 8.97, 12.575], [0.061, 2.571, 11.389], [9.921, 9.418, 11.608], [8.672, 8.42, 11.666], [1.202, 9.896, 6.189], [1.726, 8.403, 5.71], [6.324, 4.48, 10.691], [1.096, 9.805, 7.794], [4.09, 7.516, 8.873], [7.354, 10.024, 5.71], [8.353, 2.524, 12.888], [2.405, 2.941, 10.062], [0.798, 2.743, 9.938], [10.402, 6.494, 5.977], [4.262, 9.418, 22.123], [9.519, 9.413, 22.135], [5.409, 0.665, 22.557], [3.086, 9.488, 18.398], [1.861, 4.155, 18.798], [0.483, 2.413, 20.739], [9.547, 6.498, 16.701], [5.735, 5.917, 20.738], [5.405, 4.168, 22.552], [4.691, 2.496, 16.772], [4.258, 5.914, 22.123], [8.265, 2.413, 20.552], [8.288, 9.374, 18.414], [1.6, 0.665, 21.021], [9.74, 9.343, 16.906], [3.753, 7.207, 15.71], [6.537, 1.118, 15.067], [8.626, 6.036, 18.482], [0.486, 9.415, 20.74], [8.26, 5.916, 20.552], [4.595, 5.75, 16.951], [7.3, 2.364, 17.118], [7.111, 4.388, 18.764], [1.595, 7.664, 21.017], [7.901, 2.472, 14.905], [6.027, 0.77, 17.103], [7.263, 7.593, 18.84], [2.969, 0.67, 22.496], [3.167, 2.369, 18.275], [0.162, 7.659, 22.55], [5.82, 4.111, 17.121], [5.405, 7.665, 22.554], [7.038, 4.182, 15.463], [7.076, 0.6, 18.937], [8.223, 0.665, 22.514], [0.516, 7.769, 17.352], [4.26, 2.414, 22.125], [6.646, 7.44, 12.743], [3.008, 5.911, 20.534], [4.36, 4.037, 18.726], [1.596, 4.163, 21.018], [3.014, 9.426, 20.536], [9.633, 0.853, 18.554], [5.74, 9.418, 20.744], [8.615, 2.578, 18.558], [9.84, 7.664, 18.947], [2.965, 4.166, 22.492], [9.517, 2.41, 22.135], [0.48, 5.912, 20.735], [1.836, 2.121, 16.755], [8.22, 7.666, 22.509], [6.85, 4.166, 21.034], [0.162, 4.162, 22.553], [9.657, 1.754, 15.804], [3.012, 2.413, 20.534], [1.818, 0.68, 18.888], [2.966, 7.667, 22.486], [7.028, 9.567, 16.876], [0.455, 0.673, 17.098], [2.061, 7.627, 18.892], [9.514, 5.911, 22.134], [4.342, 0.56, 18.294], [8.219, 4.164, 22.508], [8.269, 9.423, 20.553], [3.107, 5.632, 18.447], [0.166, 0.662, 22.556], [4.229, 8.487, 17.105], [6.854, 0.666, 21.038], [4.986, 6.288, 14.373], [5.739, 2.415, 20.745], [6.85, 7.666, 21.035], [2.088, 6.411, 16.669], [1.351, 1.822, 13.968], [8.27, 8.363, 14.962], [0.356, 4.404, 15.967], [1.902, 6.762, 12.362], [5.275, 9.794, 14.085], [1.69, 9.493, 16.932]]}, "structure_after_r2SCAN": {"cell_angstrom": [10.5, 10.5, 28.0], "elements": "O O O Si O Si O Si O O O Si Si O Si O Si O O Si O O O Si Si O O O Si Si O Si O Si O Si O Si O Si O O Si O Si O O O O Si O O O O O O O O O O Si O Si O Si O O O O O Si O Hf Hf O Hf O O O O O O Hf O Hf Hf O Hf O Hf O O O O O Hf Hf Hf O O Hf O Hf O O O O Hf Hf O O O Hf O O O Hf O O Hf O O O Hf O O O O O O Hf O Hf O O O Hf O O Hf O O Hf O Tl Tl Tl O Tl O", "tags": "111010011010001111101001000000111001010101100100101101010011110010001110222112122122121111221112111212121121212122121122212221212111212212121221111111", "positions_angstrom": [[2.564, 5.734, 10.102], [3.57, 1.532, 11.87], [4.636, 0.11, 9.998], [3.048, 6.274, 8.674], [5.689, 5.643, 9.784], [3.704, 4.766, 6.209], [3.866, 1.414, 7.72], [3.439, 0.082, 11.069], [2.59, 8.266, 14.379], [5.513, 8.206, 5.595], [6.39, 4.938, 12.244], [8.765, 9.824, 6.527], [5.03, 0.634, 8.536], [2.208, 0.648, 5.771], [2.148, 8.336, 12.848], [9.868, 4.356, 18.102], [5.654, 7.155, 9.221], [6.626, 10.058, 12.074], [8.458, 1.625, 10.118], [8.962, 6.721, 6.718], [4.412, 6.58, 11.824], [8.94, 5.704, 7.998], [10.147, 10.12, 5.683], [3.013, 5.814, 11.638], [7.987, 1.631, 8.514], [7.657, 6.452, 5.748], [0.04, 3.918, 9.155], [5.44, 9.821, 7.645], [5.764, 9.775, 6.038], [8.961, 4.293, 8.795], [3.274, 9.317, 12.084], [7.08, 8.625, 11.605], [0.518, 1.498, 8.932], [3.611, 1.467, 6.119], [2.461, 5.691, 5.606], [5.649, 6.267, 12.85], [8.666, 0.412, 7.717], [9.133, 1.814, 11.602], [1.766, 6.825, 7.853], [0.866, 10.456, 9.212], [6.324, 6.992, 7.792], [7.874, 4.306, 10.071], [3.642, 3.026, 11.149], [6.371, 1.542, 8.587], [6.106, 6.777, 6.186], [9.543, 0.359, 12.209], [8.414, 3.063, 7.865], [5.112, 5.533, 5.783], [2.119, 10.526, 10.193], [1.471, 6.856, 6.244], [6.461, 8.168, 10.159], [10.295, 9.574, 10.016], [4.819, 0.511, 5.443], [3.166, 4.25, 12.155], [8.879, 8.308, 7.123], [5.168, 3.3, 10.631], [3.632, 4.993, 7.83], [3.628, 3.132, 5.797], [0.685, 8.966, 12.535], [0.132, 2.52, 11.349], [9.944, 9.426, 11.587], [8.708, 8.409, 11.615], [1.202, 9.896, 6.189], [1.726, 8.403, 5.71], [6.347, 4.487, 10.674], [1.096, 9.805, 7.794], [4.09, 7.516, 8.873], [7.354, 10.024, 5.71], [8.442, 2.597, 12.821], [2.445, 2.962, 10.038], [0.841, 2.75, 9.897], [10.402, 6.494, 5.977], [4.528, 9.566, 22.017], [9.785, 9.561, 22.029], [5.675, 0.812, 22.451], [3.32, 9.634, 18.289], [2.103, 4.294, 18.7], [0.749, 2.56, 20.632], [9.763, 6.678, 16.584], [6.001, 6.064, 20.632], [5.671, 4.315, 22.446], [4.9, 2.647, 16.67], [4.524, 6.062, 22.016], [8.531, 2.561, 20.446], [8.515, 9.529, 18.304], [1.866, 0.812, 20.914], [9.964, 9.497, 16.809], [3.919, 7.323, 15.641], [6.715, 1.249, 14.98], [8.861, 6.187, 18.372], [0.752, 9.562, 20.634], [8.526, 6.064, 20.445], [4.839, 5.936, 16.91], [7.495, 2.51, 17.022], [7.356, 4.523, 18.673], [1.861, 7.811, 20.91], [8.075, 2.609, 14.843], [6.238, 0.9, 17.016], [7.504, 7.744, 18.733], [3.235, 0.817, 22.389], [3.389, 2.518, 18.161], [0.428, 7.807, 22.444], [6.029, 4.258, 17.032], [5.671, 7.813, 22.447], [7.228, 4.338, 15.368], [7.316, 0.746, 18.826], [8.489, 0.813, 22.407], [0.748, 7.92, 17.248], [4.526, 2.562, 22.018], [6.658, 7.506, 12.726], [3.274, 6.059, 20.427], [4.597, 4.17, 18.634], [1.862, 4.31, 20.911], [3.28, 9.573, 20.429], [9.869, 1.023, 18.466], [6.006, 9.565, 20.637], [8.835, 2.739, 18.442], [10.095, 7.786, 18.847], [3.232, 4.314, 22.385], [9.783, 2.558, 22.028], [0.746, 6.06, 20.628], [2.046, 2.272, 16.647], [8.486, 7.813, 22.402], [7.116, 4.313, 20.928], [0.428, 4.309, 22.446], [9.839, 1.899, 15.725], [3.279, 2.56, 20.428], [2.056, 0.83, 18.781], [3.232, 7.814, 22.379], [7.253, 9.702, 16.773], [0.679, 0.823, 17.014], [2.303, 7.784, 18.786], [9.78, 6.059, 22.028], [4.568, 0.709, 18.2], [8.485, 4.312, 22.402], [8.535, 9.57, 20.446], [3.345, 5.771, 18.365], [0.432, 0.81, 22.449], [4.444, 8.654, 16.973], [7.121, 0.814, 20.931], [5.015, 6.279, 14.31], [6.005, 2.563, 20.638], [7.116, 7.814, 20.929], [2.293, 6.51, 16.602], [1.453, 1.993, 13.912], [8.487, 8.479, 14.886], [0.554, 4.586, 15.827], [1.954, 6.769, 12.38], [5.402, 9.996, 13.991], [1.916, 9.649, 16.837]]}, "run_times": ["melt and quench of 2 cells with the learned potential PET-MAD, 64 runs (150 atoms): 1,851 to 4,333 s each on 4 vCPUs (AMD EPYC, Intel Xeon).", "r²SCAN relaxation, 127 runs (150 atoms): 107 to 1,980 s each on 16 vCPUs (AMD EPYC, Intel Xeon).", "HSE06 single point, 4 runs (150 atoms): 478 to 861 s each on 16 vCPUs (AMD EPYC, Intel Xeon)."]}